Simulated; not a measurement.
{"fragment": "SiH3", "formula": "SiH3", "covered_by": "Me-amd*, 3 in the cell, or 1.9 a nm²", "abbreviations": {"Me-amd": "N,N'-dimethylacetamidinate, C4H9N2"}, "face": "NiSi(111)", "about": "Part of a network of reactions for the thermal atomic layer deposition of NiSi on itself. The slab was cut from the crystal at rev-vdW-DF2's lattice (a = 5.156, b = 3.364, c = 5.600 Å), and is 8.2 Å thick, with its lowest 57% of atoms held and Ni and Si outermost. In rev-vdW-DF2 it had the lowest surface energy, by only 1 to 3%, of 39 endings of 9 low-index faces that aren't polar, each in its smallest cell, at chemical potentials midway between those of the film's equilibria with its two neighbouring solids. In rev-vdW-DF2's tests of this slab with Cl, CO and an adatom, a finer k-mesh than the energies' moved an energy of adsorption by up to 0.01 eV (0.8%), a wider cell (where the site was the same) by 0.009 eV (0.7%), and more held layers by 0.03 eV (2.3%), where the percentages are of those energies' mean size.", "method": "Plane-wave PAW DFT in our DFT code. rev-vdW-DF2 made the structures and vibrations, from starts that learned potentials proposed, and r²SCAN+rVV10, optB88-vdW and RPBE are single points on those structures. optB88-vdW is close kin to rev-vdW-DF2, so their agreement shows little. RPBE has no dispersion, so it binds large fragments too weakly, to the slab and to each other. A star marks what is adsorbed. Energies are electronic, with no zero-point energy unless they say so. PET-MAD ran with D3 dispersion. The slab is Ni56Si64, with its lowest 68 atoms held, in a cell of 1.54 nm² by 25 Å, with a dipole correction. Its k-mesh is 2×2 shifted for structures and 3×3 shifted for energies, which are extrapolated from a Gaussian smearing of 0.2 eV. Each energy had a search for lower electronic states. rev-vdW-DF2's also tested for a magnet, and the other methods have spin only where it found one. In a bond or a structure the slab's atoms are marked (s) and the layer's (l), and z is from the slab's highest atom under the layer alone. Atoms count as bonded within 1.22 times the sum of their covalent radii plus 0.1 Å, and hollows of different stacking aren't told apart. Wavenumbers are with the slab held still, so by the reduced mass the stretch of a bond to one of its atoms is too low, by up to about half where that atom is much the lighter. The layer is held still too, so the stretch of a heavy atom's bond to one of its light atoms can be several times too low. The layer's copies are spectators, and whatever the equation names is added to them. Every structure has that same count, which stay whole on the slab but are arranged anew, and its energy is taken against the layer alone, as its own search arranged it, which needn't be the lowest way. What is added can squeeze the spectators into the rest of a small cell, which can cost more than on a wide face at this coverage. Only a metal atom that is added, bare or in a complex, may bond to spectators, and not if one of its ligands is their like. Any other bond to one counts as another species, and so as another step. Whether such a layer would form, or last at a process's temperature, isn't tested here.", "the_layer_alone_in_rev-vdW-DF2": {"copies_by_their_bonds": {"C to 1 Si; N to 1 Si (×2)": 2, "N to 1 Si (×2)": 1}}, "known_errors": ["Against 9 binding energies of H, O and small molecules on Ru, Rh and Ir, derived from measurements, the mean absolute error was 0.33 eV (29% of the mean size) in rev-vdW-DF2, 0.49 (43%) in r²SCAN+rVV10, 0.33 (29%) in optB88-vdW and 0.29 (25%) in RPBE. In rev-vdW-DF2, all of them were too strong. RPBE's error is mostly that of NH₃ and two alkanes, which it binds too weakly or not at all. In rev-vdW-DF2, 7 differences between them of over 0.2 eV (0.61 on average) were 25% off, and 100% had the right sign. So rev-vdW-DF2 missed our pass mark (0.2 eV and 25%, with differences under 50% off and 85% right in sign). Trends between faces are barely tested. No measured case had a halogen, a precursor or a large ligand, or was on Mo or a compound.", "That check is of clean faces. Among spectators only two values were checked, water's binding among O on Ru and CO's barrier to burning among O on Rh (with 0.44 of a layer, against the measured 0.5), and the mean absolute error was 0.18 eV (20% of the mean size) in rev-vdW-DF2, 0.33 (37%) in r²SCAN+rVV10, 0.18 (21%) in optB88-vdW and 0.27 (30%) in RPBE. These are too few for a pass.", "A lower arrangement may exist. A fragment that is no step's reactant has seldom had such a start.", "Of 161 random states and tops on covered faces, a search twice as long from another seed found one lower by over 0.1 eV for 29 (18%), by 1.12 eV at most, and only a higher one for 25. It found one for 1 of the 2 that had none.", "In 14 random cases with no spin in the narrower cells, VASP's r²SCAN+rVV10 gave the saddles' heights over their two ends within 0.008 eV of this program's on average (1.0% of their mean size), and 0.04 eV at worst."], "search": "The learned potential PET-MAD relaxed 120 starts, and then 64 changes to the lowest. Some were set aside, as it broke up (2 starts). Another learned potential relaxed the lowest again. DFT relaxed 4 of the proposed structures.", "reaction": "SiH4(g) → SiH3* + 0.5 H2(g)", "its_energy_eV": {"covered": {"rev-vdW-DF2": -0.69, "r²SCAN+rVV10": -0.63, "optB88-vdW": -0.71, "RPBE": -0.86, "range": "0.23 eV, 32% of their mean size (0.08 eV without RPBE)", "signs": "agree"}, "clean": {"rev-vdW-DF2": -0.88, "r²SCAN+rVV10": -0.97, "optB88-vdW": -0.89, "RPBE": -0.53}}, "rise_from_the_clean_face_eV": {"rev-vdW-DF2": 0.18, "r²SCAN+rVV10": 0.35, "optB88-vdW": 0.18, "RPBE": -0.33, "range": "0.68 eV, 262% of their mean size (0.17 eV without RPBE)", "signs": "differ, but only by RPBE's"}, "in_rev-vdW-DF2": {"bonded": "Si to 1 Si", "bonded_on_the_clean_face": "Si to 1 Si", "bonds_to_the_slab_Å": {"Si1–Si(s)": [2.35]}, "own_bonds_Å": {"Si1–H2": 1.5, "Si1–H3": 1.51, "Si1–H4": 1.5}, "bader_charge_e": -0.15, "bader_charges_e": {"Si1": 1.84, "H2": -0.66, "H3": -0.66, "H4": -0.66}, "work_function_eV": {"the_layer_alone": 3.22, "with_it": 2.88}, "wavenumbers_cm-1": "69 82 183 283 468 475 827 902 908 2063 2091 2102", "to_the_nearest_spectators_Å": ["Si1–H(l) 3.19", "H4–H(l) 3.41", "Si1–H(l) 3.45"], "structure_Å": "Si1 0.00 0.00 2.29; H2 0.76 -1.05 3.06; H3 0.55 1.33 2.74; H4 -1.42 -0.07 2.77; Si(s) 0.27 -0.36 -0.01; H(l) -2.05 2.30 3.11; H(l) -4.23 -2.00 2.96; H(l) 3.24 0.60 3.33"}, "notes": ["Some of the clean face's values are from a cell of another width."], "run_times": ["a search for a fragment's layers with the learned potential PET-MAD (240 atoms): 5,788 s on 16 vCPUs (AMD EPYC).", "anneals by molecular dynamics, and relaxations with a learned potential, and not DFT (165 atoms): 123 s on one shared H100.", "relaxations with a learned potential, and not DFT, 2 runs (165 to 169 atoms): 2 s each on one shared H100.", "rev-vdW-DF2 relaxation of a slab in our DFT code, 9 runs (165 to 169 atoms): 166 to 1,176 s each on 16 vCPUs (AMD EPYC, Intel Xeon).", "rev-vdW-DF2 single point on a slab in our DFT code, with a search for lower electronic states, 4 runs (165 to 169 atoms): 68 to 925 s each on 16 vCPUs (AMD EPYC, Intel Xeon).", "a search for a fragment's poses with the learned potential PET-MAD (124 atoms): 266 s on 16 vCPUs (Intel Xeon).", "a search for a fragment's poses among spectators with the learned potential PET-MAD (169 atoms): 1,118 s on 16 vCPUs (AMD EPYC).", "r²SCAN+rVV10 single point on a slab in our DFT code, with a search for lower electronic states, 2 runs (165 to 169 atoms): 362 to 442 s each on 16 vCPUs (Intel Xeon).", "optB88-vdW single point on a slab in our DFT code, with a search for lower electronic states, 2 runs (165 to 169 atoms): 89 to 99 s each on 16 vCPUs (AMD EPYC).", "RPBE single point on a slab in our DFT code, with a search for lower electronic states, 2 runs (165 to 169 atoms): 69 to 128 s each on 16 vCPUs (AMD EPYC, Intel Xeon).", "rev-vdW-DF2 force constants of an adsorbate by finite differences in our DFT code (169 atoms): 502 s on 16 vCPUs (AMD EPYC)."]}